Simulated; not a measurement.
{"formula": "FeSbF4", "space_group": "C2/m", "property": "Mössbauer parameters", "of": {"nucleus": "121Sb"}, "method": {"name": "r²SCAN", "program": "dft", "known_error": "In our tests its isomer shifts missed 16 measured ones by 0.5 mm/s on average, and its quadrupole couplings missed 83 measured ones of various elements, three of them Sb's, by 10% in the median."}, "notes": ["The parameters are for atoms at rest. Velocities are for the γ ray of 37.13 keV. They are calculated without the U, on the structure and in the magnetic order that r²SCAN+U gave. The coupling is eQVzz, for the ground level's tabulated quadrupole moment Q of −543 mb (Stone, IAEA, INDC(NDS)-0833, 2021).", "The hyperfine field rests on the calculated magnetic order, leaves out its orbital and dipolar parts, and isn't given as a value. At Sb in Pd₂MnSb it was 15% too large (Phys. Rev. C 13, OSTI 7362589).", "The isomer shift is against InSb, from the density at the nucleus by a straight line that is fitted to the measured shifts of 16 sites. In our tests that line put InSb itself at +0.47 mm/s, and not at zero. How well it ranks similar crystals hasn't been tested.", "Spin–orbit coupling is left out, which can move the gradients at and beside Sb. In our tests it moved some heavy elements' by next to nothing, and Bi's in Bi₂Se₃ by over half.", "The gradients are those of the magnetic state, whose order, uneven filling of the orbitals or slight distortion can give a site a gradient or an asymmetry that the structure's symmetry forbids.", "The remaining notes are on the crystal's structure and ground state.", "In our tests on five chlorides and bromides, the gap in r²SCAN with a U was up to 1.5 eV too narrow. We have tested no fluoride, whose gap may be several eV too narrow.", "r²SCAN+U can choose the wrong magnetic order, or give one to a crystal that really has none."], "caution": "The crystal's structure or ground state is in some doubt; see the notes after the results.", "values": {"sites": {"Sb": {"isomer_shift_mm_per_s": -6.43, "quadrupole_coupling_mm_per_s": 21.81, "Vzz_1e21_V_per_m2": -49.7, "asymmetry": 0.46, "Vzz_axis": "along b", "contact_hyperfine_field_T": null}}}, "structure": {"cell": {"a": 14.043, "b": 4.568, "c": 7.25, "beta": 118.93}, "sites": [["Fe", "4i", 0.1068, 0, 0.2314], ["Sb", "4i", 0.2135, 0, 0.84], ["F", "4i", 0.0529, 0, 0.8972], ["F", "4i", 0.1141, 0, 0.5207], ["F", "4i", 0.2573, 0, 0.3095], ["F", "4i", 0.353, 0, 0.8096]], "relaxed_in": "r²SCAN+U (U = 2.5 eV on Fe)", "starting_structure": "a calculated one from the Alexandria database"}, "ground_state": {"method": "r²SCAN+U", "program": "dft", "energy_above_hull_meV_per_atom": 281, "magnetic_order": "antiferromagnetic"}, "notes_on_the_results": {"notes": ["At Sb the calculation gives a contact hyperfine field of size 55.3 T.", "By Löwdin's projections, Sb's valence shell holds 1.80 s and 2.00 p electrons, of which the p orbital along the axis of Vzz holds 0.99 electrons, and the two across it 0.51 each on average. These counts move charge from anions to cations, so they compare only between sites with like neighbours, and to about 0.03 electron. In our tests such counts followed large changes of a gradient, but not always those of about 10%. In a few test crystals an s electron was worth about −19 mm/s of shift, and a p electron +1.", "The remaining notes are on the crystal's structure and ground state.", "The crystal's relaxation moved far from the starting structure.", "The electrons with a U may settle in several states, and this is the lowest that a search found in this cell."]}, "run_times": {"this_property": ["r²SCAN single point (12 atoms, 50 k-points, spin-polarised): 46 s on 4 vCPUs (AMD EPYC).", "r²SCAN single point, 2 runs (12 atoms, 200 k-points, spin-polarised): 36 to 39 s each on 16 vCPUs (AMD EPYC).", "r²SCAN single point with electric field gradients (12 atoms, 200 k-points, spin-polarised): 43 s on 16 vCPUs (AMD EPYC).", "Together these used 35 vCPU-minutes."]}}